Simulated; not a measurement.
{"property": "formation energy and charge levels of a defect in a 2D semiconductor or insulator", "host": "monolayer SnSe₂ (1T)", "formula": "SnSe2", "defect": "W on a site of Sn", "symbol": "W_Sn", "series": ["Atoms on a site of Sn, in monolayer SnSe₂, with what is put in changing", "Monolayers with W on the site of a cation, with the host changing"], "method": "Plane-wave PAW DFT in our DFT code, on a free-standing monolayer that repeats only in its plane, with no symmetry and no vibrations. r²SCAN+rVV10 made 73 rough relaxations in a cell of 36 sites at one k-point, from different sites, remade bonds, random moves and net spins, and from the lowest neutral shapes among 120 relaxations in a learned potential. The search had no starts from the learned potential PET-MAD. In 3,051 other cases its starts gave a neutral form over 0.1 eV (4% of a typical gap) below the other first starts' in 1.0%, and such a form of another defect in 2.4%. That test covered only neutral states. r²SCAN+rVV10 relaxed the lowest few at each charge in the main cell of 108 sites at Γ, and HSE06, which has no dispersion here, relaxed the lowest few of those, and each charge's shape at the next. r²SCAN+rVV10 also tried HSE06's lowest. rev-vdW-DF2 relaxed only r²SCAN+rVV10's lowest, or failing that HSE06's. Each of these three functionals has its own lattice, which is held. Forces were brought under 0.025 eV/Å. The charges from −2 to +2 were tried. The screened hybrid is a single point on HSE06's structure. It is r²SCAN with a share of exact exchange that follows the sheet's calculated screening, from 10% at short range to 100% at long range. Spin–orbit coupling is only in the values that name it, which are single points with any moment along the normal. Each listed charge's lowest state in the main cell was tested by our DFT code's search for lower electronic states. A charged cell is corrected to a lone defect by our own form of the dielectric-slab correction (after Komsa and others, Phys. Rev. X 4, 031044), with r²SCAN+rVV10's static polarisabilities and the far atoms' potentials.", "lab_check_and_known_error": "This kind missed its lab check for levels, sites and ionisation energies, and passed it for the type of doping. The levels were measured by tunnelling in Mo and W dichalcogenides on substrates, while these sheets are free, and are themselves uncertain by 0.1 to 0.35 eV. With spin–orbit shifts added, HSE06's one-electron levels missed 21 measured depths by 0.30 eV on average (14% of the gap, against a mark of 10%), mostly by being shallower, and ordered 87% of clearly different pairs rightly. Its charge transition levels missed 12 by 0.29 eV (15%), the screened hybrid's by 0.27 (14%), and both ordered only 55% rightly. HSE06 had the measured type of doping in 24 of 26 cases, and the site, shape or spin in 10 of 14, some of them measured on thicker crystals, and two hosts' ionisation energies missed by 3% on average. Before doubtful measurements were set aside those were 25 of 29, 10 of 15 and, for three hosts, 6%. No formation energy was checked against a measurement. In r²SCAN+rVV10, and mostly in Mo and W dichalcogenides, a cell about twice as large moved formation energies and levels by 0.02 eV on average (under 1% of the mean energy or gap), though a shallow carrier's can move by 0.2. In that functional VASP repeated 49 formation energies to 0.02 eV on average (0.7% of their mean size), and 99 levels to under 0.01 eV (0.3% of the gap). In 59 cases from across this kind, a search with three times the starts found an HSE06 state that was over 0.1 eV lower (4% of a typical gap) at 10 of 195 charges, by up to 0.85 eV, though at none in a Mo or W dichalcogenide.", "definitions": "A defect counts as named while its guests stay near their sites and no other atom leaves its own by most of a bond. Other defects of the same atoms, such as swaps, weren't searched in full. Charge transition levels are thermodynamic, between the lowest shapes and spins found at each charge, and include the weakly screened energy of charging a sheet in vacuum. Of the band gaps, only the screened hybrid's and G₀W₀'s have that energy too, so a level just beyond another method's edge (a negative depth) can be inside a free sheet's gap. The screened hybrid's depths can be a few tenths of an eV too large, as its gap is mostly wider than G₀W₀'s and lacks spin–orbit coupling. A substrate or a dielectric would narrow the gap, and make donors and acceptors shallower. A carrier spreads over the cell if its mean weight on the outer half of the atoms is over 60% of that on all. A charge that is only such a carrier isn't counted, and a method that doesn't hold a charge has no value for its levels. A defect that is positive at mid-gap acts as a donor, and one that is negative as an acceptor, while a neutral one may still be a deep trap. There two charges are given where a level lies within 0.1 eV, and a neutral defect's spread carrier counts as given up. The screening length is 2π times the in-plane polarisability. One-electron levels are Kohn–Sham eigenvalues above that method's valence band, aligned by the far atoms with no charge correction. They're among the ten bands on either side of the last filled one, less those that spread over the cell. Without spin or spin–orbit coupling each holds two electrons. HSE06's solid reservoirs have r²SCAN+rVV10's cells, which are scaled to its own minimum unless they hold layers, chains or molecules. In a limit that is rich in one of the host's elements, the monolayer sets the other's, and no further compound is considered. A method in which the monolayer is unstable against its elements has no such limits. Heights count from the bent sheet, and nearest atoms are in Å from the defect's middle, with z along the normal. Moments are Hirshfeld's. A small v is a vacancy.", "notes": ["W_Sn(+2) is counted, in r²SCAN+rVV10 and the runs that start from it, with another shape. There: One W lies 0.64 Å along the normal from a site of Sn, with 6 Se at 2.36 (×3) and 2.76 (×3) Å. Around a taken site of Sn, Se–Se has closed from 3.82 to 3.32 Å and Se–Se has closed from 3.82 to 3.33 Å (×2).", "In HSE06 the level to the charge -2 lies well inside the conduction band, and isn't listed.", "In the screened hybrid the charge +2 is stable over less than 0.15 eV, which is within the method's error."], "host_values": {"lattice_constants_Å": {"HSE06": [3.823], "r²SCAN+rVV10": [3.815], "rev-vdW-DF2": [3.848]}, "bonds_in_HSE06_Å": {"Sn–Se": [2.7]}, "band_gap_eV": {"HSE06": 1.52, "screened hybrid": 2.36, "r²SCAN+rVV10": 1.1, "rev-vdW-DF2": 0.71, "r²SCAN+rVV10 with spin–orbit coupling": 1.08, "G₀W₀ from r²SCAN, on HSE06's structure": 2.19}, "valence_band_from_the_vacuum_eV": {"HSE06": -6.58, "screened hybrid": -7.05, "r²SCAN+rVV10": -6.34, "rev-vdW-DF2": -6.17, "r²SCAN+rVV10 with spin–orbit coupling": -6.29}, "static_screening_length_in_r²SCAN+rVV10_Å": 57.8, "carriers_trapped_by_the_perfect_sheet": {"about": "In the same cells and methods, the sheet with no defect was searched for a pair of holes or of electrons that traps itself, from joined atoms and broken bonds, and in HSE06 for a single carrier, from a few distortions. A positive depth means that they are lower trapped than in the band, and a negative one that the state is metastable. No barrier to trapping was calculated, and none of this was checked against a measurement.", "states": [{"carriers": "two holes", "structure_in_HSE06": "Of the host's atoms, these have drawn together: Se–Se from 3.82 to 2.39 Å. Of the host's atoms, these have drawn apart: Se–Sn from 2.70 to 3.85 Å (×2). The sheet bends by 0.2 Å across the cell.", "transition": "(+2/0)", "above_the_valence_band_eV": {"HSE06": -0.08, "screened hybrid": 0.24, "r²SCAN+rVV10": -0.44}}]}, "formation_energy_eV_per_formula_unit": {"HSE06": -1.22, "r²SCAN+rVV10": -1.11, "rev-vdW-DF2": -0.81}}, "formation_energy_when_neutral_eV": {"from bcc W and α-Sn": {"HSE06": 0.66, "r²SCAN+rVV10": 0.8, "rev-vdW-DF2": 0.45}, "on the two limits": "They are lower bounds, since a guest's own compounds with the host's elements may form first, which can raise them by several eV.", "Sn-rich, with W from bcc W": {"HSE06": 0.66, "r²SCAN+rVV10": 0.8, "rev-vdW-DF2": 0.45}, "Se-rich, with W from bcc W": {"HSE06": -0.56, "r²SCAN+rVV10": -0.31, "rev-vdW-DF2": -0.36}}, "charge_with_the_Fermi_level_at_mid_gap": {"HSE06": "0", "screened hybrid": "0", "r²SCAN+rVV10": "0", "rev-vdW-DF2": "0"}, "charges_stable_within_the_gap": {"HSE06": [1, 0, -1], "screened hybrid": [2, 1, 0, -1]}, "charge_transition_levels": [{"transition": "(+2/+1)", "from_the_vacuum_eV": {"HSE06": -6.67, "screened hybrid": -6.75, "r²SCAN+rVV10": -6.63, "rev-vdW-DF2": -6.58, "r²SCAN+rVV10 with spin–orbit coupling": -6.61}, "above_the_valence_band_eV": {"HSE06": -0.09, "screened hybrid": 0.29, "r²SCAN+rVV10": -0.29, "rev-vdW-DF2": -0.41, "r²SCAN+rVV10 with spin–orbit coupling": -0.32}, "below_the_conduction_band_eV": {"HSE06": 1.62, "screened hybrid": 2.07, "r²SCAN+rVV10": 1.4, "rev-vdW-DF2": 1.12, "r²SCAN+rVV10 with spin–orbit coupling": 1.39}, "notes_on_the_results": {"caution": ["In HSE06 and the screened hybrid the perfect sheet's own level for trapped holes is deeper than this one or within 0.2 eV of it, so in this step the defect holds them little better, if at all. At the charge +2, r²SCAN+rVV10 has another shape or spin than HSE06, and rev-vdW-DF2 starts from that."]}}, {"transition": "(+1/0)", "from_the_vacuum_eV": {"HSE06": -6.02, "screened hybrid": -6.13, "r²SCAN+rVV10": -6.05, "rev-vdW-DF2": -6.0, "r²SCAN+rVV10 with spin–orbit coupling": -6.03}, "above_the_valence_band_eV": {"HSE06": 0.56, "screened hybrid": 0.92, "r²SCAN+rVV10": 0.29, "rev-vdW-DF2": 0.18, "r²SCAN+rVV10 with spin–orbit coupling": 0.26}, "below_the_conduction_band_eV": {"HSE06": 0.96, "screened hybrid": 1.44, "r²SCAN+rVV10": 0.81, "rev-vdW-DF2": 0.54, "r²SCAN+rVV10 with spin–orbit coupling": 0.81}}, {"transition": "(0/-1)", "from_the_vacuum_eV": {"HSE06": -5.39, "screened hybrid": -5.43, "r²SCAN+rVV10": -5.31, "rev-vdW-DF2": -5.13, "r²SCAN+rVV10 with spin–orbit coupling": -5.29}, "above_the_valence_band_eV": {"HSE06": 1.19, "screened hybrid": 1.62, "r²SCAN+rVV10": 1.03, "rev-vdW-DF2": 1.04, "r²SCAN+rVV10 with spin–orbit coupling": 1.01}, "below_the_conduction_band_eV": {"HSE06": 0.33, "screened hybrid": 0.74, "r²SCAN+rVV10": 0.08, "rev-vdW-DF2": -0.33, "r²SCAN+rVV10 with spin–orbit coupling": 0.07}}], "agreement_of_the_methods": "HSE06, r²SCAN+rVV10 and rev-vdW-DF2 agree on the sign of the formation energy from the elements, and span 0.35 eV, or 44% of the largest. HSE06, screened hybrid, r²SCAN+rVV10 and rev-vdW-DF2 agree on its charge at mid-gap. From the vacuum, the 4 functionals' (+2/+1) levels span 0.17 eV, or 11% of HSE06's gap. From the vacuum, the 4 functionals' (+1/0) levels span 0.13 eV, or 9% of HSE06's gap. From the vacuum, the 4 functionals' (0/-1) levels span 0.30 eV, or 20% of HSE06's gap.", "states": [{"charge": 2, "method": "HSE06", "net_spin_μB": 0, "structure": "One W lies 0.67 Å along the normal from a site of Sn, with 6 Se at 2.30 (×2), 2.47, 2.69 and 2.77 (×2) Å. Around a taken site of Sn, Se–Se has closed from 3.82 to 3.29 Å (×2) and Se–Se has closed from 3.82 to 3.33 Å. Of the host's atoms, these have drawn apart: Se–Sn from 2.70 to 3.33 Å (×2). The sheet bends by 0.2 Å across the cell.", "Bader_charges_e": ["W +1.56"], "one_electron_levels_in_the_gap_eV": {"HSE06": ["1.20: empty, 61% on Se, 24% on Sn, 14% on W", "1.26: empty, 63% on Se, 26% on Sn, 11% on W"], "r²SCAN+rVV10 with spin–orbit coupling": ["0.67 (×4): empty"]}, "charge_correction_eV": 2.18, "nearest_atoms": ["W 0.00 0.00 -0.81", "Se 1.60 -0.92 1.16", "Se -0.03 1.94 1.17", "Se -1.70 -0.94 1.18", "Se 1.68 1.13 -1.90", "Se -0.15 -2.03 -1.89", "Se -1.96 1.14 -1.78", "Sn -3.88 -0.01 -0.12", "Sn -1.93 3.37 -0.13", "Sn -2.05 -3.31 0.05", "Sn 1.84 3.45 0.05", "Sn 3.96 -0.09 0.19", "Sn 2.06 -3.38 0.20"], "next_states_found": [{"higher_by_eV": {"HSE06": 0.01}, "net_spin_μB": 0, "structure": "One W lies 0.67 Å along the normal from a site of Sn, with 6 Se at 2.34 (×2), 2.36 and 2.76 (×3) Å. Around a taken site of Sn, Se–Se has closed from 3.82 to 3.31 Å (×2) and Se–Se has closed from 3.82 to 3.32 Å. The sheet bends by 0.1 Å across the cell."}]}, {"charge": 1, "method": "HSE06", "net_spin_μB": 1, "structure": "One W lies 0.47 Å along the normal and 0.16 Å sideways from a site of Sn, with 6 Se at 2.27, 2.52 (×2), 2.62 (×2) and 2.83 Å. Of the host's atoms, these have drawn apart: Se–Sn from 2.70 to 3.34 Å (×2).", "largest_moments_μB": ["W 0.75", "Se -0.08", "Se 0.05", "Se 0.05"], "Bader_charges_e": ["W +1.53"], "one_electron_levels_in_the_gap_eV": {"HSE06": ["0.21: up, filled, 62% on Se, 25% on W, 13% on Sn", "1.40: up, empty, 65% on Se, 28% on Sn, 7% on W", "1.24: down, empty, 58% on Se, 28% on Sn, 14% on W"], "r²SCAN+rVV10 with spin–orbit coupling": ["0.29: filled", "0.74: empty", "0.78: empty", "0.85: empty"]}, "charge_correction_eV": 0.55, "nearest_atoms": ["W 0.00 0.00 -0.57", "Se 0.00 -1.79 -1.97", "Se 1.69 -0.82 1.27", "Se -1.69 -0.82 1.26", "Se 0.00 2.13 1.30", "Se 1.89 1.27 -1.66", "Se -1.89 1.27 -1.66", "Sn -1.88 3.47 -0.04", "Sn 1.88 3.47 -0.04", "Sn 3.85 0.17 -0.10", "Sn -3.85 0.17 -0.10", "Sn 2.09 -3.21 0.21", "Sn -2.10 -3.21 0.21"]}, {"charge": 0, "method": "HSE06", "net_spin_μB": 2, "structure": "One W lies 0.24 Å along the normal from a site of Sn, with 6 Se at 2.50 (×3) and 2.64 (×3) Å.", "largest_moments_μB": ["W 1.32", "Se 0.07", "Se 0.07", "Se 0.07", "Se 0.06", "Se 0.06", "Se 0.06"], "Bader_charges_e": ["W +1.52"], "one_electron_levels_in_the_gap_eV": {"HSE06": ["0.27 (×2): up, filled, 62% on Se, 25% on W, 13% on Sn", "1.37: up, empty, 46% on Se, 42% on W, 12% on Sn", "1.34 (×2): down, empty, 60% on Se, 29% on Sn, 11% on W"], "r²SCAN+rVV10 with spin–orbit coupling": ["0.32 (×2): filled", "0.86 (×2): empty", "0.97: empty"]}, "nearest_atoms": ["W 0.00 0.00 -0.28", "Se 0.00 2.03 1.40", "Se -1.76 -1.01 1.40", "Se 1.76 -1.01 1.40", "Se 0.00 -2.14 -1.57", "Se 1.86 1.08 -1.57", "Se -1.86 1.08 -1.57", "Sn -1.90 3.33 -0.01", "Sn -3.83 -0.02 -0.01", "Sn 1.89 3.33 0.00", "Sn 1.93 -3.30 -0.01", "Sn 3.83 -0.02 -0.01", "Sn -1.94 -3.30 -0.01"], "next_states_found": [{"higher_by_eV": {"HSE06": 0.2}, "net_spin_μB": 0, "structure": "One W lies 0.45 Å along the normal and 0.19 Å sideways from a site of Sn, with 6 Se at 2.32, 2.48 (×2), 2.59 (×2) and 2.86 Å. Around a taken site of Sn, Se–Se has closed from 3.82 to 3.35 Å."}]}, {"charge": -1, "method": "HSE06", "net_spin_μB": 3, "structure": "One W lies on a site of Sn, with 6 Se at 2.59 Å.", "largest_moments_μB": ["W 1.97", "Se 0.09", "Se 0.09", "Se 0.09", "Se 0.09", "Se 0.09", "Se 0.09"], "Bader_charges_e": ["W +1.40"], "one_electron_levels_in_the_gap_eV": {"HSE06": ["0.41 (×2): up, filled, 52% on Se, 33% on W, 15% on Sn", "0.60: up, filled, 46% on W, 45% on Se, 8% on Sn"], "r²SCAN+rVV10 with spin–orbit coupling": ["0.37: filled", "0.41: filled", "0.65: filled"]}, "charge_correction_eV": 0.55, "nearest_atoms": ["W 0.00 0.00 0.01", "Se 1.83 1.06 -1.49", "Se 0.00 -2.11 -1.49", "Se -1.83 1.06 -1.49", "Se 1.83 -1.06 1.51", "Se -1.83 -1.06 1.51", "Se 0.00 2.11 1.51", "Sn -1.90 3.29 0.01", "Sn 1.90 3.29 0.01", "Sn -3.80 0.00 0.00", "Sn 1.90 -3.29 0.01", "Sn 3.80 0.00 0.01", "Sn -1.90 -3.29 0.00"], "next_states_found": [{"higher_by_eV": {"HSE06": 0.26}, "net_spin_μB": 1, "structure": "One W lies on a site of Sn, with 6 Se at 2.55 (×4) and 2.58 (×2) Å."}]}], "lowest_neutral_shapes_of_the_search": [{"method": "r²SCAN+rVV10, roughly, in the small cell", "above_the_lowest_eV": 0.0, "net_spin_μB": 2, "structure": "One W lies 0.22 Å along the normal from a site of Sn, with 6 Se at 2.51 (×3) and 2.64 (×3) Å."}, {"method": "r²SCAN+rVV10, roughly, in the small cell", "above_the_lowest_eV": 0.2, "net_spin_μB": 0, "structure": "One W lies 0.43 Å along the normal and 0.16 Å sideways from a site of Sn, with 6 Se at 2.37, 2.44, 2.47, 2.56, 2.66 and 2.84 Å. Around a taken site of Sn, Se–Se has closed from 3.82 to 3.33 Å."}], "run_times": ["r²SCAN+rVV10 single point in our DFT code (36 atoms): 18 s on 4 vCPUs (AMD EPYC).", "r²SCAN+rVV10 rough relaxations of the search, up to eight in turn, in our DFT code, 17 runs (36 atoms): 57 to 1,176 s each on 4 vCPUs (AMD EPYC 9755).", "relaxations with a learned potential, and not DFT (36 atoms): 6 s on one shared H100.", "r²SCAN+rVV10 single point in our DFT code, 7 runs (108 atoms): 45 to 230 s each on 16 vCPUs (AMD EPYC, AMD EPYC 9755).", "r²SCAN+rVV10 relaxation in our DFT code, 14 runs (108 atoms): 190 to 666 s each on 16 vCPUs (AMD EPYC 9755, Intel Xeon 6975P-C).", "HSE06 single point in our DFT code (108 atoms): 14 s on one H200.", "HSE06 relaxation in our DFT code, 14 runs (108 atoms): 15 to 32 s each on one H100.", "HSE06 search for a lower electronic state in our DFT code, 7 runs (108 atoms): 35 to 92 s each on one H100.", "r²SCAN+rVV10 search for a lower electronic state in our DFT code, 6 runs (108 atoms): 421 to 1,189 s each on 16 vCPUs (AMD EPYC 9755).", "screened hybrid single point in our DFT code (108 atoms): 36 s on one H200.", "screened hybrid single point with a search for a lower electronic state in our DFT code, 5 runs (108 atoms): 49 to 144 s each on one H100.", "rev-vdW-DF2 single point in our DFT code (108 atoms): 47 s on 16 vCPUs (AMD EPYC).", "rev-vdW-DF2 relaxation with a search for a lower electronic state in our DFT code, 5 runs (108 atoms): 142 to 558 s each on 16 vCPUs (AMD EPYC 9755).", "r²SCAN+rVV10 spin–orbit single point in our DFT code (108 atoms): 14 s on one H200.", "r²SCAN+rVV10 spin–orbit single point with a search for a lower electronic state in our DFT code, 5 runs (108 atoms): 20 to 54 s each on one H100."]}